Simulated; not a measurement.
{"formula": "CeNbO4", "space_group": "I4_1/a", "property": "orbital make-up of the electronic states", "method": {"name": "r²SCAN+U (U = 1 eV on Ce), with Löwdin's projections of the states", "program": "dft", "known_error": "We haven't tested it with a U on an f shell, and without a U another choice of orbitals often changes a share by 10 to 60% of itself, and typically moves a centre by 0.1 eV, or by 0.3 for an early metal's d and 0.7 for a metal's p."}, "notes": ["The DFT code projects the states on free atoms' orbitals, made orthogonal by Löwdin's method, and our own script averages over energy, so counts and shares are approximate.", "A shell's centre is the mean energy of the middle 80% of its filled states, over all its element's atoms, and its marks are the means around their 10% and 90% points. Its count includes its share of the bonds, so a formally empty shell has one too.", "What a shell has below the lowest energy that is counted, as in the 2s bands of N, O and F, is left out, so its count can be short.", "Energies are from the valence-band top, and states are counted down to −12 eV. A shell may have gaps between its marks, so its centre is a mean and needn't be a level. Weight in a distant band can pull a mark far out, and the centre too.", "The U lowers the filled states of the shell that it acts on and raises the empty ones, so these figures depend on its size.", "The shares of the highest filled and the lowest empty state are means over any states that are degenerate with them. Those within 0.3 eV can differ, since a flatter band nearby can outweigh that state.", "The rest of the states lies in shells that aren't named, such as most elements' outer s, or in no orbital, as between the atoms. Most metals' empty p shells aren't projected on, so their neighbours' counts and shares take in part of that weight.", "The d shell of Ce is wide enough to take in part of the neighbours' states, so its weight in the filled states can be too high.", "These states are calculated without spin–orbit coupling, which would split Ce 4f.", "The remaining notes are on the crystal's structure and ground state.", "In our tests on UO₂, CeO₂ and CeF₃, the gap in r²SCAN+U was about 1 to 3 eV too narrow (against the measured gaps in Chen and Kaltsoyannis, J. Phys. Chem. C 126, 11426, 2022; Lukens et al., Chemical Science, 2023; and Itoh et al., Journal of Luminescence, 2009).", "r²SCAN+U can choose the wrong magnetic order, or give one to a crystal that really has none."], "caution": "The crystal's structure or ground state is in some doubt; see the notes after the results.", "values": {"filled_shells": {"Ce 5d": {"electrons_per_atom": 1.1, "centre_eV": -5.53, "lower_mark_eV": -6.7, "upper_mark_eV": -3.9}, "Ce 4f": {"electrons_per_atom": 1.2, "centre_eV": -0.41, "lower_mark_eV": -4.1, "upper_mark_eV": -0.1}, "Nb 4d": {"electrons_per_atom": 2.6, "centre_eV": -6.0, "lower_mark_eV": -6.8, "upper_mark_eV": -4.8}, "O 2p": {"electrons_per_atom": 4.8, "centre_eV": -4.78, "lower_mark_eV": -6.5, "upper_mark_eV": -3.3}}, "shares_within_0.3_eV_of_the_valence_band_top_percent": {"Ce 4f": 98, "O 2p": 1, "Nb 4d": 1}, "shares_within_0.3_eV_of_the_conduction_band_bottom_percent": {"Ce 4f": 47, "Nb 4d": 37, "O 2p": 8, "Ce 5d": 6, "the rest": 2}, "shares_of_the_highest_filled_state_percent": {"Ce 4f": 98, "O 2p": 2}, "shares_of_the_lowest_empty_state_percent": {"Nb 4d": 49, "Ce 4f": 30, "O 2p": 10, "Ce 5d": 9, "the rest": 2}, "other_spins_edge_below_the_valence_band_top_eV": 2.96, "other_spins_edge_above_the_conduction_band_bottom_eV": 0.1, "top_and_bottom_have_opposite_spins": false}, "structure": {"origin_choice": 2, "cell": {"a": 5.373, "c": 11.513}, "sites": [["Ce", "4a", 0, 0.25, 0.125], ["Nb", "4b", 0, 0.25, 0.625], ["O", "16f", 0.1646, 0.0059, 0.7113]], "relaxed_in": "r²SCAN+U (U = 1 eV on Ce)", "starting_structure": "a measured one from the Crystallography Open Database"}, "ground_state": {"method": "r²SCAN+U", "program": "dft", "energy_above_hull_meV_per_atom": 0, "magnetic_order": "ferromagnetic", "kind_of_order_is_decided_in_this_method": false}, "notes_on_the_results": {"notes": ["The remaining notes are on the crystal's structure and ground state.", "The magnetic order is undecided, since the lowest states are too close to rank with confidence.", "The gap depends on the order: in r²SCAN+U and on the same k-points, another state, with opposed spins and no net moment, has a gap that is 0.08 eV wider.", "The electrons with a U may settle in several states, and this is the lowest that a search found in this cell."]}, "run_times": {"this_property": ["r²SCAN+U single point with density of states (12 atoms, 5×5×5 k-mesh, 12×12×12 k-mesh for the density of states, spin-polarised): 34 s on 16 vCPUs (AMD EPYC)."]}}